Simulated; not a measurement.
{"formula": "CuCrO2", "space_group": "P6_3/mmc", "property": "phonon spectrum", "method": {"name": "harmonic phonons by finite displacements in r²SCAN+U", "program": "The DFT code for the forces and phonopy 4.13 for the interpolation, with our own scripts for the force constants and sums", "known_error": "In our tests of r²SCAN on magnetic insulators, mostly with a U, the highest optical frequency at Γ, without any longitudinal shift, was typically 1% from the measured one and at worst 35% (17 crystals), and the entropy, which lacks the spins' part, up to 22% too low (4)."}, "notes": ["The force constants are from frozen waves at 12 distinct wavevectors, on a superlattice that is at least 10 Å across.", "In its magnetic state the force constants repeat in a cell 2 times the primitive one, in which modes are counted.", "The LO–TO splitting is from Born charges and ε∞ found by perturbation theory with PBEsol+U, on the crystal as relaxed in PBEsol+U, with a U of 2.8 eV on Cr, so the longitudinal modes and the highest frequency are less sure than the rest.", "The modes are counted in a larger cell than the crystal's primitive one, and each wave holds several of the crystal's own. So Γ, the zone's boundary and a wave that doubles the cell are here the larger cell's, and no frequency counts as the crystal's value at one of those.", "The sums over the modes are given whether or not the crystal survives to each temperature, and leave out anharmonicity, thermal expansion and the spins' part.", "An instability between the calculated wavevectors could be missed, as could a weak one to a uniform strain.", "The Debye temperature is that of a Debye spectrum with the same mean frequency, and can lie far from the usual one, which rests on the sound waves.", "The dispersion's lines are in the reciprocal axes of the conventional cell, and run from Γ up to the wave that doubles the cell in which modes are counted, so each point also has the modes that are folded onto it. A point with * is interpolated, which is least sure for the lowest branches, and can make a real mode imaginary. At ζ = 0 the longitudinal modes have their shift for that direction. The moments make some equivalent directions unlike. Each line is only one of those, and its indices don't say which.", "Wavevectors q are in the reciprocal axes of the conventional cell.", "The remaining notes are on the crystal's structure and ground state.", "In our tests on oxides, the gap in r²SCAN with a U missed measured ones by 0.5 eV on average, and was about as often too wide as too narrow.", "r²SCAN+U can choose the wrong magnetic order, or give one to a crystal that really has none."], "caution": "The crystal's structure or ground state is in some doubt; see the notes after the results.", "values": {"has_imaginary_modes": false, "highest_frequency_cm-1": 753, "dispersion_in_the_larger_cell_cm-1": {"(ζ, 0, 0)": {"ζ = 0": [0, 0, 0, 58, 58, 76, 85, 105, 108, 110, 110, 145, 145, 191, 229, 240, 248, 251, 252, 263, 273, 380, 412, 423, 442, 456, 458, 462, 473, 475, 483, 484, 488, 494, 498, 502, 504, 532, 536, 605, 628, 654, 665, 686, 691, 703, 725, 745], "ζ = 1/4*": [81, 91, 91, 92, 97, 97, 98, 102, 110, 160, 177, 186, 201, 223, 248, 255, 267, 268, 287, 293, 300, 341, 373, 385, 436, 454, 458, 463, 474, 480, 481, 484, 488, 499, 501, 506, 552, 565, 568, 599, 621, 644, 653, 661, 673, 673, 683, 712], "ζ = 1/2": [77, 77, 86, 86, 104, 104, 108, 108, 186, 186, 228, 228, 233, 233, 239, 239, 253, 253, 273, 273, 404, 404, 419, 419, 442, 442, 462, 462, 477, 477, 481, 481, 494, 494, 499, 499, 533, 533, 536, 536, 629, 629, 650, 650, 667, 667, 683, 683]}, "(ζ, ζ, 0)": {"ζ = 0": [0, 0, 0, 58, 58, 76, 85, 105, 108, 110, 110, 145, 145, 191, 229, 240, 248, 251, 252, 263, 273, 380, 412, 423, 442, 456, 458, 462, 473, 475, 483, 484, 488, 494, 498, 502, 507, 532, 536, 603, 627, 654, 665, 686, 691, 703, 725, 745], "ζ = 1/3*": [82, 90, 93, 93, 96, 96, 99, 108, 114, 196, 201, 213, 220, 227, 233, 247, 253, 285, 314, 328, 348, 358, 362, 368, 421, 440, 457, 469, 473, 477, 487, 493, 493, 495, 511, 513, 540, 552, 572, 600, 623, 626, 639, 664, 665, 666, 671, 704], "ζ = 1/2": [77, 77, 86, 86, 104, 104, 108, 108, 186, 186, 228, 228, 233, 233, 239, 239, 253, 253, 273, 273, 404, 404, 419, 419, 442, 442, 462, 462, 477, 477, 481, 481, 494, 494, 499, 499, 533, 533, 536, 536, 629, 629, 650, 650, 667, 667, 683, 683]}, "(0, 0, ζ)": {"ζ = 0": [0, 0, 0, 58, 58, 76, 85, 105, 108, 110, 110, 145, 145, 191, 229, 240, 248, 251, 252, 263, 273, 380, 412, 423, 442, 456, 458, 462, 473, 475, 483, 484, 488, 494, 498, 502, 503, 509, 532, 536, 627, 654, 665, 686, 703, 725, 744, 745], "ζ = 1/4*": [17, 17, 50, 50, 69, 77, 83, 105, 107, 117, 117, 141, 141, 195, 197, 221, 242, 247, 257, 271, 307, 371, 414, 421, 444, 457, 458, 460, 469, 472, 486, 487, 492, 495, 498, 500, 502, 507, 533, 536, 629, 646, 672, 684, 706, 720, 748, 750], "ζ = 1/2": [35, 35, 35, 35, 80, 80, 106, 106, 130, 130, 130, 130, 135, 135, 207, 207, 244, 244, 265, 265, 346, 346, 417, 417, 450, 450, 463, 463, 465, 465, 490, 490, 494, 494, 498, 498, 503, 503, 536, 536, 636, 636, 680, 680, 713, 713, 753, 753]}}, "density_of_states": {"bin_width_cm-1": 40, "percent_of_modes": [0, 2, 16, 3, 5, 6, 7, 3, 3, 4, 2, 13, 12, 4, 4, 4, 7, 5, 1]}, "mean_frequency_cm-1": 377, "mean_frequency_by_element_cm-1": {"Cu": 165, "Cr": 319, "O": 513}, "debye_temperature_of_the_mean_frequency_K": 724, "widest_gap_cm-1": 11, "branch_groups": [{"branches": 40, "range_cm-1": [0, 609], "kinetic_energy_percent": {"O": 42, "Cr": 29, "Cu": 29}}, {"branches": 8, "range_cm-1": [620, 753], "kinetic_energy_percent": {"O": 90}}], "zero_point_energy_meV_per_atom": 70.2, "vibrational_free_energy_meV_per_atom": {"50 K": 70, "100 K": 68, "200 K": 60, "298 K": 44, "600 K": -40, "1000 K": -206}, "vibrational_entropy_J_per_K_mol_atoms": {"50 K": 1.4, "100 K": 4.9, "200 K": 12.2, "298 K": 18.8, "600 K": 33.5, "1000 K": 45.6}, "isochoric_heat_capacity_J_per_K_mol_atoms": {"50 K": 3.1, "100 K": 7.3, "200 K": 14.2, "298 K": 18.5, "600 K": 22.9, "1000 K": 24.2}, "isochoric_specific_heat_at_298_K_J_per_g_K": 0.501, "mean_on_site_force_constant_N_per_m": {"Cu": 170, "Cr": 367, "O": 267}, "rms_displacement_along_one_axis_at_298_K_Å": {"Cu": 0.1, "Cr": 0.059, "O": 0.068}, "rms_displacement_along_one_axis_at_0_K_Å": {"Cu": 0.048, "Cr": 0.036, "O": 0.049}, "rms_displacement_by_axis_at_298_K_Å": {"Cu": {"c": 0.058, "perpendicular to c": 0.115}, "Cr": {"c": 0.061, "perpendicular to c": 0.058}, "O": {"c": 0.062, "perpendicular to c": 0.071}}}, "measured": ["Measured on CuCrO2 (R-3m): heat capacity 76.52 J/(mol K) (powder, 298.15 K, DSC and drop calorimetry).", "Measured on CuCrO2 (R-3m): heat capacity 76.52 J/(mol K), or 19.13 J/(K·mol of atoms) (powder, 298.15 K, DSC and drop calorimetry)."], "structure": {"cell": {"a": 2.972, "c": 11.398}, "sites": [["Cu", "2c", "1/3", "2/3", 0.25], ["Cr", "2a", 0, 0, 0], ["O", "4f", "1/3", "2/3", 0.0888]], "relaxed_in": "r²SCAN+U (U = 1 eV on Cr)", "starting_structure": "a measured one from the Crystallography Open Database"}, "ground_state": {"method": "r²SCAN+U", "program": "dft", "energy_above_hull_meV_per_atom": 0, "magnetic_order": "antiferromagnetic"}, "notes_on_the_results": {"notes": ["At Γ the optical modes are at 58, 58, 76, 85, 105, 108, 110 (×2), 145, 145, 191, 229, 240, 248, 251, 252, 263, 273, 380, 412, 423, 442, 456, 458, 462, 473, 475, 483, 484, 488, 494, 498, 502, 503, 509, 532, 536, 627, 654, 665, 686, 691, 703, 725 and 745 cm⁻¹. That is without the field of a longitudinal wave, which raises no mode above the highest.", "On the zone's boundary, where a wave doubles the cell, the lowest mode at each point is 35 cm⁻¹ at q = (0, 0, 1/2), 77 cm⁻¹ at q = (1/2, 0, 0), 81 cm⁻¹ at q = (1/4, 1/4, 0), 81 cm⁻¹ at q = (1/2, 0, 1/2), 86 cm⁻¹ at q = (1/4, 1/4, 1/2), 88 cm⁻¹ at q = (1/4, 0, 1/2) and 90 cm⁻¹ at q = (1/4, 0, 0). The softest has 43% of its kinetic energy on Cr, 31% on Cu and 26% on O, and moves the atoms mostly perpendicular to c.", "The forces are those of its calculated antiferromagnetic order at 0 K.", "The remaining notes are on the crystal's structure and ground state.", "In its magnetic order, a distortion strains the crystal by up to 0.3% and shifts atoms by up to 0.02 Å, which is averaged out in the structure that is given."]}, "run_times": {"this_property": ["r²SCAN+U single point, 87 runs (spin-polarised): from 31 s (32 atoms, 64 k-points) to 3.3 min (64 atoms, 32 k-points) on 16 vCPUs, summing to 2.9 h.", "PBEsol+U single point (32 atoms, 24 k-points, spin-polarised): 31 s on 4 vCPUs (AMD EPYC).", "PBEsol+U single point (32 atoms, 120 k-points, spin-polarised): 16 s on 16 vCPUs (AMD EPYC).", "PBEsol+U relaxation (32 atoms, 24 k-points, spin-polarised, 6 steps): 18 s on 16 vCPUs (AMD EPYC).", "PBEsol+U single point with band energies, 4 runs (32 atoms, 120 k-points, spin-polarised): from 30 s (bands at 10 k-points) to 52 s (bands at 72 k-points) on 16 vCPUs (AMD EPYC), summing to 2.6 min.", "PBEsol+U DFPT permittivity and Born charges with their ground state (32 atoms, 48 k-points, 192-point k-mesh for the field's response in a reduced basis, spin-polarised): 11 min on 16 vCPUs (AMD EPYC).", "phonopy, phonon spectrum and thermal properties from given force constants (16 atoms): 3 s on 4 vCPUs (AMD EPYC).", "phonopy, phonon density of states from given force constants (16 atoms): 2 s on 4 vCPUs (AMD EPYC).", "phonopy, phonon dispersion from given force constants (16 atoms): 2 s on 4 vCPUs (AMD EPYC).", "Together these used 50 vCPU-hours."]}}